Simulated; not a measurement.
{"formula": "Hf5Co2In4", "space_group": "Pbam", "property": "relaxed structure and formation energy", "method": {"name": "r²SCAN", "program": "dft", "known_error": "On magnetic metals in our tests, it missed measured formation enthalpies by 0.08 eV per atom and volumes by 2% on average. Its competing phases and elements may have used any of our builds. Put on one zero, their energies agreed within 0.13 meV per atom in nine of ten, but about one magnetic run in fifty ended in another state."}, "notes": ["A learned potential took the relaxation's first steps, and DFT finished it. No distortion of lower symmetry was looked for, except any that an order of spins or orbitals brings, so the crystal may be unstable against one.", "The values with spin–orbit coupling rest on a further run, with no atom moved and the spins started along c. All the others leave it out.", "The hull is built from a list of measured and predicted phases of these elements, in the same method. Most of those were relaxed by a learned potential and then loosely by DFT, which in a few left the potential's cell as it was.", "In our tests the cohesive energies of 22 transition metals missed by 0.4 eV per atom on average, and a compound carries its elements' errors in proportion.", "The states at the Fermi level are averaged over about 0.1 eV.", "A label such as Hf1 counts that element's sites, in the structure's order.", "The formation energy is relative to hcp Hf, ferromagnetic fcc Co (lower in r²SCAN than its usual form) and tetragonal In.", "Our list of phases has no other structure of this formula, so none was compared.", "r²SCAN puts the magnetic metals Cr, Fe and Co too low in energy beside many of their compounds, so one that has been made can seem unstable, most of all where that element is among its competing phases. In our tests, the formation energies of CoSb, Co₂P, Zr₂Co, HfCo₂, FeGe, FeSi and Cr₃Si lay about 0.1 to 0.2 eV per atom above measured ones, but those of Pt's alloys with Cr or Fe (CrPt₃, FePt, FePt₃ and Fe₃Pt) lay about as far below.", "r²SCAN can give a metal moments that are too large, or that the real one lacks, and can choose the wrong order."], "values": {"formation_energy_eV_per_atom": -0.338, "energy_above_hull_meV_per_atom": 0, "cohesive_energy_eV_per_atom": 4.96, "band_gap_eV": 0.0, "states_at_fermi_level_per_eV_per_atom": 0.21, "unenhanced_sommerfeld_coefficient_mJ_per_K2_per_mol_of_atoms": 0.51, "density_g_per_cm3": 11.56, "volume_Å3_per_atom": 19.2, "magnetic_order": "antiferromagnetic", "kind_of_order_is_decided_in_this_method": true, "net_moment_μB_per_formula_unit": 0.0, "formation_energy_with_spin_orbit_eV_per_atom": -0.343, "band_gap_with_spin_orbit_eV": 0.0, "states_at_fermi_level_with_spin_orbit_per_eV_per_atom": 0.22, "dimensions_of_bonding": 3, "is_polar": false, "nearest_neighbours_Å": {"Hf–Co": 2.59, "Co–In": 2.76, "Hf–Hf": 3.05}, "neighbours": {"Hf1": "4 Hf (2 at 3.05 and 2 at 3.29 Å) and 8 In (4 at 3.05 and 4 at 3.10 Å) [cuboctahedron]", "Hf2": "2 Co at 2.59 Å (79° apart), 6 In (2 at 3.01, 2 at 3.04 and 2 at 3.10 Å) and 6 Hf at 3.05 to 3.67 Å", "Hf3": "4 Co (2 at 2.69 and 2 at 2.75 Å), 6 In (2 at 3.03, 2 at 3.15 and 2 at 3.16 Å) and 3 Hf (2 at 3.29 and 1 at 3.43 Å)", "Co": "6 Hf (2 at 2.59, 2 at 2.69 and 2 at 2.75 Å) and 3 In (1 at 2.76, 1 at 2.87 and 1 at 3.03 Å)", "In1": "2 Co at 2.76 and 3.03 Å, 8 Hf at 3.03 to 3.16 Å and 3 In (1 at 3.06 and 2 at 3.29 Å)", "In2": "1 Co at 2.87 Å, 8 Hf at 3.01 to 3.15 Å and 3 In (1 at 3.06 and 2 at 3.29 Å)"}, "shortest_distances_of_other_pairs_Å": {"Co–Co": 3.29}, "lowest_mixture_of_other_formulas": [{"formula": "HfIn", "space_group": "P4/mmm", "share_of_atoms": 0.424, "formation_energy_eV_per_atom": -0.257, "structure_is_by_analogy": true}, {"formula": "Hf4Co2In5", "space_group": "P2/m", "share_of_atoms": 0.333, "formation_energy_eV_per_atom": -0.341, "structure_is_by_analogy": true}, {"formula": "HfCo", "space_group": "Pm-3m", "share_of_atoms": 0.242, "formation_energy_eV_per_atom": -0.412, "structure_is_from": "the Materials Project"}], "energy_above_that_mixture_meV_per_atom": -15}, "structure": {"cell": {"a": 7.487, "b": 17.159, "c": 3.287}, "sites": [["Hf", "2a", 0, 0, 0], ["Hf", "4g", 0.1415, 0.4154, 0], ["Hf", "4g", 0.2321, 0.723, 0], ["Co", "4h", 0.0545, 0.3052, 0.5], ["In", "4h", 0.0528, 0.8488, 0.5], ["In", "4h", 0.1928, 0.5671, 0.5]], "relaxed_in": "r²SCAN", "before_relaxation": {"source": "a guess, made by putting other elements into another crystal's structure, and relaxing or resizing it with learned potentials", "space_group": "Pbam", "cell": {"a": 7.46, "b": 17.058, "c": 3.299}, "sites": [["Hf", "2a", 0, 0, 0], ["Hf", "4g", 0.1384, 0.4132, 0], ["Hf", "4g", 0.2352, 0.7243, 0], ["Co", "4h", 0.055, 0.3058, 0.5], ["In", "4h", 0.0532, 0.849, 0.5], ["In", "4h", 0.1936, 0.5666, 0.5]]}}, "notes_on_the_results": {"notes": ["The relaxed crystal is itself among the listed phases, one built by analogy with a form of Hf₅Rh₂In₄."]}, "run_times": {"relaxation_and_ground_state": ["The learned potential PET-OMat, first guess at the structure, which DFT may not use (22 atoms): 7 s on 4 vCPUs (AMD EPYC).", "r²SCAN single point (22 atoms, 20 k-points, spin-polarised): 57 s on 4 vCPUs (Intel Xeon).", "r²SCAN single point, 18 runs: from 14 s (22 atoms, 120 k-points, light settings) to 6.5 min (44 atoms, 64 k-points, spin-polarised, light settings) on 16 vCPUs (Intel Xeon), summing to 39 min.", "r²SCAN relaxation, 3 runs (22 atoms, 108 k-points, spin-polarised): from 78 s (5 steps) to 2.1 min (6 steps) on 16 vCPUs (Intel Xeon), summing to 5.4 min.", "r²SCAN single point with band energies (22 atoms, 220 k-points, bands at 179 k-points, spin-polarised): 2.9 min on 16 vCPUs (Intel Xeon).", "r²SCAN single point with density of states (22 atoms, 42 k-points, 336-point k-mesh for the density of states, spin-polarised): 30 s on 16 vCPUs (AMD EPYC).", "r²SCAN+SOC single point with density of states (22 atoms, 42 k-points, 336-point k-mesh for the density of states): 3.1 min on 16 vCPUs (Intel Xeon).", "Together these used 14 vCPU-hours."]}}